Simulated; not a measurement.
{"fragment": "CH2", "formula": "CH2", "face": "RuAl(110)", "about": "Part of a network of reactions for the thermal atomic layer deposition of RuAl on itself. The slab was cut from the crystal at rev-vdW-DF2's lattice (a = 2.993 Å), and is 6.3 Å thick, with its lowest 50% of atoms held and Al and Ru outermost. In rev-vdW-DF2 its surface energy is 42% above that of the lowest face that was tried, (100), at chemical potentials midway between those of the film's equilibria with its two neighbouring solids. In rev-vdW-DF2's tests of this slab with Cl, CO and an adatom, a finer k-mesh than the energies' moved an energy of adsorption by up to 0.007 eV (0.4%), a wider cell (where the site was the same) by 0.01 eV (0.6%), and more held layers by 0.05 eV (2.7%), where the percentages are of those energies' mean size. The clean slab has no moment in rev-vdW-DF2, but r²SCAN+rVV10 has a magnetic state that is 1 meV an atom lower, which isn't used.", "method": "Plane-wave PAW DFT. rev-vdW-DF2 made the structures and vibrations, from starts that learned potentials proposed, and r²SCAN+rVV10, optB88-vdW and RPBE are single points on those structures. optB88-vdW is close kin to rev-vdW-DF2, so their agreement shows little, and RPBE has no dispersion, so it binds large fragments too weakly. A star marks what is adsorbed. Each fragment is alone in its cell on a clean face, where a film that grows is crowded and rough. Energies are electronic, with no zero-point energy unless they say so. The slab is Al32Ru32, with its lowest 32 atoms held, in a cell of 1.01 nm² by 22.5 Å, with a dipole correction. Its k-mesh is 2×2 shifted for structures and 3×3 for energies, which are extrapolated from a Gaussian smearing of 0.2 eV. Each energy had a search for lower electronic states. rev-vdW-DF2's also tested for a magnet, and the other methods have spin only where it found one. Free molecules and solids were relaxed in rev-vdW-DF2 too, in cells and meshes of their own, and each method has one cutoff for them and the slab. Atoms count as bonded within 1.22 times the sum of their covalent radii plus 0.1 Å, and hollows of different stacking aren't told apart. Wavenumbers are with the slab held still, so by the reduced mass the stretch of a bond to one of its atoms is too low, by up to about half where that atom is much the lighter.", "search": "The learned potential PET-MAD relaxed 32 starts, which were made by docking it at random sites. It then tried 16 changes to the lowest. Another learned potential relaxed 96 more starts. DFT relaxed 3 of the proposed structures.", "known_errors": ["Against 9 binding energies of H, O and small molecules on Ru, Rh and Ir, derived from measurements, the mean absolute error was 0.33 eV (29% of the mean size) in rev-vdW-DF2, 0.49 (43%) in r²SCAN+rVV10, 0.33 (29%) in optB88-vdW and 0.29 (25%) in RPBE. In rev-vdW-DF2, all of them were too strong. RPBE's error is mostly that of NH₃ and two alkanes, which it binds too weakly or not at all. In rev-vdW-DF2, 7 differences between them of over 0.2 eV (0.61 on average) were 25% off, and 100% had the right sign. So rev-vdW-DF2 missed our pass mark (0.2 eV and 25%, with differences under 50% off and 85% right in sign). Trends between faces are barely tested. No measured case had a halogen, a precursor or a large ligand, or was on Mo or a compound.", "A random 75 early fragments were searched again, about three times as hard and from another seed. In rev-vdW-DF2 that found a state over 0.1 eV lower (3% of a mean formation energy) in 6 of them, by at most 0.8 eV. The larger ones among them had had about 50 to 65 starts on PET-MAD, where later ones have 112."], "formation_energy_eV": {"reaction": "CH4(g) → CH2* + H2(g)", "rev-vdW-DF2": 0.64, "r²SCAN+rVV10": 0.61, "optB88-vdW": 0.69, "RPBE": 1.08, "range": "0.47 eV, 62% of their mean size (0.08 eV without RPBE)", "signs": "agree"}, "in_rev-vdW-DF2": {"bonded": "C to 1 Al and 2 Ru", "bonds_to_the_slab_Å": {"C1–Ru(s)": [2.1, 2.1], "C1–Al(s)": [2.21]}, "own_bonds_Å": {"C1–H2": 1.12, "C1–H3": 1.1}, "bader_charge_e": -0.63, "bader_charges_e": {"C1": -0.66, "H2": -0.02, "H3": 0.05}, "work_function_eV": {"clean": 4.91, "with_it": 4.8}, "d_band_centre_of_the_bonded_atoms_when_clean_eV": -0.83, "largest_move_of_a_slab_atom_Å": 0.1, "wavenumbers_cm-1": "167 333 407 491 602 752 1369 2773 2920", "poses_and_their_eV_above_it_on_the_structures_mesh": [["C to 1 Al and 2 Ru", 0.0], ["C to 2 Al and 2 Ru", 0.61]], "structure_Å": "C1 0.00 0.00 1.44; H2 0.79 -0.56 2.01; H3 -0.64 0.45 2.22; Al(s) 1.34 -0.95 -0.04; Ru(s) 0.45 1.52 0.07; Ru(s) -1.28 -0.93 0.07"}, "run_times": ["a search for a fragment's poses with the learned potential PET-MAD (67 atoms): 82 s on 16 vCPUs (Intel Xeon).", "relaxations with a learned potential, and not DFT (67 atoms): 6 s on one shared H100.", "rev-vdW-DF2 relaxation of a slab, 4 runs (64 to 67 atoms): 22 to 116 s each on 16 vCPUs (AMD EPYC, Intel Xeon).", "rev-vdW-DF2 single point on a slab, with a search for lower electronic states, 3 runs (64 to 67 atoms): 40 to 566 s each on 16 vCPUs (Intel Xeon).", "r²SCAN+rVV10 single point on a slab, with a search for lower electronic states, 2 runs (64 to 67 atoms): 60 to 86 s each on 16 vCPUs (AMD EPYC).", "optB88-vdW single point on a slab, with a search for lower electronic states, 2 runs (64 to 67 atoms): 61 to 87 s each on 16 vCPUs (AMD EPYC, Intel Xeon).", "RPBE single point on a slab, with a search for lower electronic states, 2 runs (64 to 67 atoms): 22 to 28 s each on 16 vCPUs (Intel Xeon).", "rev-vdW-DF2 force constants of an adsorbate by finite differences in the DFT code (67 atoms): 163 s on 16 vCPUs (AMD EPYC)."]}